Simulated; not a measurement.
{"formula": "Ho11In6Si4", "space_group": "I4/mmm", "property": "Bader charges", "method": {"name": "r²SCAN, with Bader's analysis of the density", "program": "our DFT code", "known_error": "In our tests on ten compounds of lanthanides with 4f in the core, our DFT code's charge on the lanthanide was 0.03 to 0.08 e higher than VASP's, and no other element's differed by more."}, "notes": ["Sites are numbered by element in the order of the structure's list, and are given only where an element's atoms differ by 0.05 e or more.", "A Bader charge is not an oxidation state: in a salt it's usually smaller, and in an alloy it also counts how the atoms share the space.", "Our own script averages the atoms' charges, and gives any maximum of the density on a bond between two like atoms of a non-metal or metalloid to those atoms.", "Electrons between the atoms, as in an electride, count as an atom's unless the density has a maximum there.", "The remaining notes are on the crystal's structure and ground state.", "Ho is calculated as trivalent, with its 4f electrons held in the core, so their moment and levels are left out. Its PAW file is pslibrary's, regenerated with an added f projector that was set by agreement with VASP."], "structure": {"cell": {"a": 11.379, "c": 16.085}, "sites": [["Ho", "4e", 0, 0, 0.331], ["Ho", "8h", 0.1673, 0.1673, 0], ["Ho", "16n", 0, 0.2504, 0.1864], ["Ho", "16n", 0, 0.347, 0.3993], ["In", "8h", 0.3714, 0.3714, 0], ["In", "16m", 0.2062, 0.2062, 0.3295], ["Si", "4d", 0, 0.5, 0.25], ["Si", "4e", 0, 0, 0.1218], ["Si", "8i", 0.3466, 0, 0]], "relaxed_in": "r²SCAN", "starting_structure": "a calculated one from the Materials Project"}, "values": {"mean_charges_e": {"Ho": 1.43, "In": -1.24, "Si": -2.08}, "charges_of_unlike_sites_e": {"Ho1": 1.43, "Ho2": 1.47, "Ho3": 1.46, "Ho4": 1.39, "In1": -0.83, "In2": -1.45, "Si1": -2.1, "Si2": -2.14, "Si3": -2.03}, "mean_basin_volumes_Å3": {"Ho": 18.5, "In": 31.6, "Si": 31.9}}, "ground_state": {"method": "r²SCAN", "program": "our DFT code", "energy_above_hull_meV_per_atom": 0, "magnetic_order_without_4f_moments": "none"}, "run_times": {"this_property": ["Our DFT code, r²SCAN single point with Bader charges (42 atoms, 5×5×5 k-mesh): 94 s on 16 vCPUs (Intel Xeon)."]}}